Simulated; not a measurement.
{"formula": "NaZn2(SeO3)2(OH)", "space_group": "Pnma", "property": "Bader charges", "method": {"name": "r²SCAN, with Bader's analysis of the density", "program": "our DFT code", "known_error": "In our tests on over 100 crystals, our DFT code's and VASP's mean charges of an element differed by 0.01 e in the median, and by about 0.3 e at most, in perchlorates, where our DFT code's match a calculation with all the electrons."}, "notes": ["Sites are numbered by element in the order of the structure's list, and are given only where an element's atoms differ by 0.05 e or more.", "A Bader charge is not an oxidation state: in a salt it's usually smaller, and in an alloy it also counts how the atoms share the space.", "Our own script averages the atoms' charges, and gives any maximum of the density on a bond between two like atoms of a non-metal or metalloid to those atoms.", "The remaining notes are on the crystal's structure and ground state.", "The gap in r²SCAN is typically 20 to 30% too narrow, by our tests."], "values": {"mean_charges_e": {"Na": 0.89, "Zn": 1.41, "H": 0.59, "Se": 2.04, "O": -1.2}, "charges_of_unlike_sites_e": {"O1": -1.19, "O2": -1.26, "O3": -1.19, "O4": -1.18, "O5": -1.19}, "mean_basin_volumes_Å3": {"Na": 8.9, "Zn": 8.9, "H": 3.1, "Se": 16.2, "O": 15.0}}, "structure": {"cell": {"a": 13.287, "b": 6.055, "c": 8.333}, "sites": [["Na", "4c", 0.2494, 0.25, 0.1269], ["Zn", "4a", 0, 0, 0], ["Zn", "4c", 0.3877, 0.25, 0.7874], ["H", "4c", 0.3417, 0.25, 0.4707], ["Se", "4c", 0.0269, 0.25, 0.3822], ["Se", "4c", 0.1707, 0.25, 0.774], ["O", "4c", 0.1096, 0.25, 0.9578], ["O", "4c", 0.4013, 0.25, 0.5369], ["O", "4c", 0.4113, 0.25, 0.0314], ["O", "8d", 0.0174, 0.0304, 0.2532], ["O", "8d", 0.245, 0.5417, 0.302]], "relaxed_in": "r²SCAN", "starting_structure": "a measured one from the Crystallography Open Database"}, "ground_state": {"method": "r²SCAN", "program": "our DFT code", "energy_above_hull_meV_per_atom": 0, "magnetic_order": "none"}, "run_times": {"this_property": ["Our DFT code, r²SCAN single point with Bader charges (52 atoms, 60 k-points): 29 s on 16 vCPUs (AMD EPYC)."]}}